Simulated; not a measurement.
{"series": "dissociative adsorption, as the crystal changes (reaction: PH₂C(CH₃)₃(g) → PHC(CH₃)₃* + H*; face: (001)-2×1; cover of the other sites: H; site: the two atoms of one dimer)", "what_changes": "the crystal", "about": "These values are gathered from the members' own records, and the series may have further members that aren't given here. A pair of members is compared in the methods that have both. The methods disagree on it if two put it in opposite orders, each by more than any stated margin, and it's otherwise too close to tell if one is within that margin. Signs are counted likewise. A percentage is null where the mean size is within the margin. Agreement between methods doesn't show that they're right.", "quantities": [{"quantity": "the barrier from the lowest earlier minimum on the surface to the saddle, in eV", "methods_and_checks": ["Plane-wave PAW DFT on slabs in the DFT code, with no zero-point terms. A learned potential proposed the structures, r²SCAN+rVV10 converged them, and any other method is a single point on those. This sort of step missed our check against measurements. Against 3 measured activation energies of hydrides' and HCl's sticking on Si(001) and Ge(001), with zero-point terms added and the lowest of our mechanisms for each, r²SCAN+rVV10 was off by 0.33 eV on average (98% of their mean size), and too low in each. On the same structures the error was 0.26 eV (77%) in HSE06-D3(BJ), 0.21 eV (62%) in rev-vdW-DF2, 0.19 eV (57%) in RPBE. An apparent activation energy of sticking is only a rough measure of the saddle's energy from the gas. RPBE has no dispersion term, so can put a state that dispersion binds, as it does a large adsorbed molecule, far too high. The methods' agreement is therefore also counted without it. A value “on a cluster” is a hybrid's on the slab, corrected to the named method on a cluster that is cut from it, and so isn't independent of that hybrid's."], "members": [{"member": "Ge, at the two atoms of one dimer (bare Ge and bare Ge)", "r²SCAN+rVV10": 0.81, "HSE06-D3(BJ)": 0.91, "rev-vdW-DF2": 0.83, "RPBE": 0.74, "ωB97M-V on a cluster": 1.18}, {"member": "Si, at the two atoms of one dimer (bare Si and bare Si)", "r²SCAN+rVV10": 0.59, "HSE06-D3(BJ)": 0.67, "rev-vdW-DF2": 0.56, "RPBE": 0.47, "ωB97M-V on a cluster": 0.9}], "agreement": {"margin": 0.03, "all methods but RPBE and ωB97M-V on a cluster": {"on_each_member's_sign": {"agree": 2, "disagree": 0}, "on_each_pair's_order": {"agree": 1, "disagree": 0}}, "all methods": {"on_each_member's_sign": {"agree": 2, "disagree": 0}, "on_each_pair's_order": {"agree": 1, "disagree": 0}}, "HSE06-D3(BJ) against r²SCAN+rVV10": {"on_each_member's_sign": {"agree": 2, "disagree": 0}, "on_each_pair's_order": {"agree": 1, "disagree": 0}, "mean_difference": 0.09, "mean_absolute_difference_as_percent_of_the_mean_size": 12.9, "mean_absolute_difference_in_changes_between_members_as_percent_of_their_mean_size": 9.1}, "rev-vdW-DF2 against r²SCAN+rVV10": {"on_each_member's_sign": {"agree": 2, "disagree": 0}, "on_each_pair's_order": {"agree": 1, "disagree": 0}, "mean_difference": -0.005, "mean_absolute_difference_as_percent_of_the_mean_size": 3.6, "mean_absolute_difference_in_changes_between_members_as_percent_of_their_mean_size": 22.7}, "RPBE against r²SCAN+rVV10": {"on_each_member's_sign": {"agree": 2, "disagree": 0}, "on_each_pair's_order": {"agree": 1, "disagree": 0}, "mean_difference": -0.095, "mean_absolute_difference_as_percent_of_the_mean_size": 13.6, "mean_absolute_difference_in_changes_between_members_as_percent_of_their_mean_size": 22.7}, "ωB97M-V on a cluster against r²SCAN+rVV10": {"on_each_member's_sign": {"agree": 2, "disagree": 0}, "on_each_pair's_order": {"agree": 1, "disagree": 0}, "mean_difference": 0.34, "mean_absolute_difference_as_percent_of_the_mean_size": 48.6, "mean_absolute_difference_in_changes_between_members_as_percent_of_their_mean_size": 27.3}}}, {"quantity": "the largest rise on the whole way from the reactants to the products, any desorption included, in eV", "methods_and_checks": ["Plane-wave PAW DFT on slabs in the DFT code, with no zero-point terms. A learned potential proposed the structures, r²SCAN+rVV10 converged them, and any other method is a single point on those. This sort of step missed our check against measurements. Against 3 measured activation energies of hydrides' and HCl's sticking on Si(001) and Ge(001), with zero-point terms added and the lowest of our mechanisms for each, r²SCAN+rVV10 was off by 0.33 eV on average (98% of their mean size), and too low in each. On the same structures the error was 0.26 eV (77%) in HSE06-D3(BJ), 0.21 eV (62%) in rev-vdW-DF2, 0.19 eV (57%) in RPBE. An apparent activation energy of sticking is only a rough measure of the saddle's energy from the gas. RPBE has no dispersion term, so can put a state that dispersion binds, as it does a large adsorbed molecule, far too high. The methods' agreement is therefore also counted without it. A value “on a cluster” is a hybrid's on the slab, corrected to the named method on a cluster that is cut from it, and so isn't independent of that hybrid's."], "members": [{"member": "Ge, at the two atoms of one dimer (bare Ge and bare Ge)", "r²SCAN+rVV10": 0.81, "HSE06-D3(BJ)": 0.91, "rev-vdW-DF2": 0.83, "RPBE": 0.74, "ωB97M-V on a cluster": 1.18}, {"member": "Si, at the two atoms of one dimer (bare Si and bare Si)", "r²SCAN+rVV10": 0.59, "HSE06-D3(BJ)": 0.67, "rev-vdW-DF2": 0.56, "RPBE": 0.47, "ωB97M-V on a cluster": 0.9}], "agreement": {"margin": 0.03, "all methods but RPBE and ωB97M-V on a cluster": {"on_each_member's_sign": {"agree": 2, "disagree": 0}, "on_each_pair's_order": {"agree": 1, "disagree": 0}}, "all methods": {"on_each_member's_sign": {"agree": 2, "disagree": 0}, "on_each_pair's_order": {"agree": 1, "disagree": 0}}, "HSE06-D3(BJ) against r²SCAN+rVV10": {"on_each_member's_sign": {"agree": 2, "disagree": 0}, "on_each_pair's_order": {"agree": 1, "disagree": 0}, "mean_difference": 0.09, "mean_absolute_difference_as_percent_of_the_mean_size": 12.9, "mean_absolute_difference_in_changes_between_members_as_percent_of_their_mean_size": 9.1}, "rev-vdW-DF2 against r²SCAN+rVV10": {"on_each_member's_sign": {"agree": 2, "disagree": 0}, "on_each_pair's_order": {"agree": 1, "disagree": 0}, "mean_difference": -0.005, "mean_absolute_difference_as_percent_of_the_mean_size": 3.6, "mean_absolute_difference_in_changes_between_members_as_percent_of_their_mean_size": 22.7}, "RPBE against r²SCAN+rVV10": {"on_each_member's_sign": {"agree": 2, "disagree": 0}, "on_each_pair's_order": {"agree": 1, "disagree": 0}, "mean_difference": -0.095, "mean_absolute_difference_as_percent_of_the_mean_size": 13.6, "mean_absolute_difference_in_changes_between_members_as_percent_of_their_mean_size": 22.7}, "ωB97M-V on a cluster against r²SCAN+rVV10": {"on_each_member's_sign": {"agree": 2, "disagree": 0}, "on_each_pair's_order": {"agree": 1, "disagree": 0}, "mean_difference": 0.34, "mean_absolute_difference_as_percent_of_the_mean_size": 48.6, "mean_absolute_difference_in_changes_between_members_as_percent_of_their_mean_size": 27.3}}}, {"quantity": "the saddle's energy from the gas, in eV", "methods_and_checks": ["Plane-wave PAW DFT on slabs in the DFT code, with no zero-point terms. A learned potential proposed the structures, r²SCAN+rVV10 converged them, and any other method is a single point on those. This sort of step missed our check against measurements. Against 3 measured activation energies of hydrides' and HCl's sticking on Si(001) and Ge(001), with zero-point terms added and the lowest of our mechanisms for each, r²SCAN+rVV10 was off by 0.33 eV on average (98% of their mean size), and too low in each. On the same structures the error was 0.26 eV (77%) in HSE06-D3(BJ), 0.21 eV (62%) in rev-vdW-DF2, 0.19 eV (57%) in RPBE. An apparent activation energy of sticking is only a rough measure of the saddle's energy from the gas. RPBE has no dispersion term, so can put a state that dispersion binds, as it does a large adsorbed molecule, far too high. The methods' agreement is therefore also counted without it. A value “on a cluster” is a hybrid's on the slab, corrected to the named method on a cluster that is cut from it, and so isn't independent of that hybrid's."], "members": [{"member": "Ge, at the two atoms of one dimer (bare Ge and bare Ge)", "r²SCAN+rVV10": -0.69, "HSE06-D3(BJ)": -0.75, "rev-vdW-DF2": -0.44, "RPBE": 0.33, "ωB97M-V on a cluster": -0.36}, {"member": "Si, at the two atoms of one dimer (bare Si and bare Si)", "r²SCAN+rVV10": -1.04, "HSE06-D3(BJ)": -1.16, "rev-vdW-DF2": -0.92, "RPBE": -0.12, "ωB97M-V on a cluster": -0.76}], "agreement": {"margin": 0.03, "all methods but RPBE and ωB97M-V on a cluster": {"on_each_member's_sign": {"agree": 2, "disagree": 0}, "on_each_pair's_order": {"agree": 1, "disagree": 0}}, "all methods": {"on_each_member's_sign": {"agree": 1, "disagree": 1}, "on_each_pair's_order": {"agree": 1, "disagree": 0}}, "HSE06-D3(BJ) against r²SCAN+rVV10": {"on_each_member's_sign": {"agree": 2, "disagree": 0}, "on_each_pair's_order": {"agree": 1, "disagree": 0}, "mean_difference": -0.09, "mean_absolute_difference_as_percent_of_the_mean_size": 10.4, "mean_absolute_difference_in_changes_between_members_as_percent_of_their_mean_size": 17.1}, "rev-vdW-DF2 against r²SCAN+rVV10": {"on_each_member's_sign": {"agree": 2, "disagree": 0}, "on_each_pair's_order": {"agree": 1, "disagree": 0}, "mean_difference": 0.185, "mean_absolute_difference_as_percent_of_the_mean_size": 21.4, "mean_absolute_difference_in_changes_between_members_as_percent_of_their_mean_size": 37.1}, "RPBE against r²SCAN+rVV10": {"on_each_member's_sign": {"agree": 1, "disagree": 1}, "on_each_pair's_order": {"agree": 1, "disagree": 0}, "mean_difference": 0.97, "mean_absolute_difference_as_percent_of_the_mean_size": 112.1, "mean_absolute_difference_in_changes_between_members_as_percent_of_their_mean_size": 28.6}, "ωB97M-V on a cluster against r²SCAN+rVV10": {"on_each_member's_sign": {"agree": 2, "disagree": 0}, "on_each_pair's_order": {"agree": 1, "disagree": 0}, "mean_difference": 0.305, "mean_absolute_difference_as_percent_of_the_mean_size": 35.3, "mean_absolute_difference_in_changes_between_members_as_percent_of_their_mean_size": 14.3}}}, {"quantity": "the adsorption energy, in eV", "methods_and_checks": ["Plane-wave PAW DFT on slabs in the DFT code, with no zero-point terms. A learned potential proposed the structures, r²SCAN+rVV10 converged them, and any other method is a single point on those. This sort of step missed our check against measurements. Against 3 measured activation energies of hydrides' and HCl's sticking on Si(001) and Ge(001), with zero-point terms added and the lowest of our mechanisms for each, r²SCAN+rVV10 was off by 0.33 eV on average (98% of their mean size), and too low in each. On the same structures the error was 0.26 eV (77%) in HSE06-D3(BJ), 0.21 eV (62%) in rev-vdW-DF2, 0.19 eV (57%) in RPBE. An apparent activation energy of sticking is only a rough measure of the saddle's energy from the gas. RPBE has no dispersion term, so can put a state that dispersion binds, as it does a large adsorbed molecule, far too high. The methods' agreement is therefore also counted without it. A value “on a cluster” is a hybrid's on the slab, corrected to the named method on a cluster that is cut from it, and so isn't independent of that hybrid's."], "members": [{"member": "Ge, at the two atoms of one dimer (bare Ge and bare Ge)", "r²SCAN+rVV10": -1.51, "HSE06-D3(BJ)": -1.66, "rev-vdW-DF2": -1.27, "RPBE": -0.41, "ωB97M-V on a cluster": -1.54}, {"member": "Si, at the two atoms of one dimer (bare Si and bare Si)", "r²SCAN+rVV10": -1.64, "HSE06-D3(BJ)": -1.83, "rev-vdW-DF2": -1.48, "RPBE": -0.59, "ωB97M-V on a cluster": -1.66}], "agreement": {"margin": 0.03, "all methods but RPBE and ωB97M-V on a cluster": {"on_each_member's_sign": {"agree": 2, "disagree": 0}, "on_each_pair's_order": {"agree": 1, "disagree": 0}}, "all methods": {"on_each_member's_sign": {"agree": 2, "disagree": 0}, "on_each_pair's_order": {"agree": 1, "disagree": 0}}, "HSE06-D3(BJ) against r²SCAN+rVV10": {"on_each_member's_sign": {"agree": 2, "disagree": 0}, "on_each_pair's_order": {"agree": 1, "disagree": 0}, "mean_difference": -0.17, "mean_absolute_difference_as_percent_of_the_mean_size": 10.8, "mean_absolute_difference_in_changes_between_members_as_percent_of_their_mean_size": 30.8}, "rev-vdW-DF2 against r²SCAN+rVV10": {"on_each_member's_sign": {"agree": 2, "disagree": 0}, "on_each_pair's_order": {"agree": 1, "disagree": 0}, "mean_difference": 0.2, "mean_absolute_difference_as_percent_of_the_mean_size": 12.7, "mean_absolute_difference_in_changes_between_members_as_percent_of_their_mean_size": 61.5}, "RPBE against r²SCAN+rVV10": {"on_each_member's_sign": {"agree": 2, "disagree": 0}, "on_each_pair's_order": {"agree": 1, "disagree": 0}, "mean_difference": 1.07, "mean_absolute_difference_as_percent_of_the_mean_size": 68.3, "mean_absolute_difference_in_changes_between_members_as_percent_of_their_mean_size": 38.5}, "ωB97M-V on a cluster against r²SCAN+rVV10": {"on_each_member's_sign": {"agree": 2, "disagree": 0}, "on_each_pair's_order": {"agree": 1, "disagree": 0}, "mean_difference": -0.025, "mean_absolute_difference_as_percent_of_the_mean_size": 1.6, "mean_absolute_difference_in_changes_between_members_as_percent_of_their_mean_size": 7.7}}}, {"quantity": "the reaction energy, in eV", "methods_and_checks": ["Plane-wave PAW DFT on slabs in the DFT code, with no zero-point terms. A learned potential proposed the structures, r²SCAN+rVV10 converged them, and any other method is a single point on those. This sort of step missed our check against measurements. Against 3 measured activation energies of hydrides' and HCl's sticking on Si(001) and Ge(001), with zero-point terms added and the lowest of our mechanisms for each, r²SCAN+rVV10 was off by 0.33 eV on average (98% of their mean size), and too low in each. On the same structures the error was 0.26 eV (77%) in HSE06-D3(BJ), 0.21 eV (62%) in rev-vdW-DF2, 0.19 eV (57%) in RPBE. An apparent activation energy of sticking is only a rough measure of the saddle's energy from the gas. RPBE has no dispersion term, so can put a state that dispersion binds, as it does a large adsorbed molecule, far too high. The methods' agreement is therefore also counted without it. A value “on a cluster” is a hybrid's on the slab, corrected to the named method on a cluster that is cut from it, and so isn't independent of that hybrid's."], "members": [{"member": "Ge, at the two atoms of one dimer (bare Ge and bare Ge)", "r²SCAN+rVV10": -1.92, "HSE06-D3(BJ)": -2.03, "rev-vdW-DF2": -1.51, "RPBE": -0.65, "ωB97M-V on a cluster": -2.01}, {"member": "Si, at the two atoms of one dimer (bare Si and bare Si)", "r²SCAN+rVV10": -2.63, "HSE06-D3(BJ)": -2.73, "rev-vdW-DF2": -2.41, "RPBE": -1.5, "ωB97M-V on a cluster": -2.7}], "agreement": {"margin": 0.03, "all methods but RPBE and ωB97M-V on a cluster": {"on_each_member's_sign": {"agree": 2, "disagree": 0}, "on_each_pair's_order": {"agree": 1, "disagree": 0}}, "all methods": {"on_each_member's_sign": {"agree": 2, "disagree": 0}, "on_each_pair's_order": {"agree": 1, "disagree": 0}}, "HSE06-D3(BJ) against r²SCAN+rVV10": {"on_each_member's_sign": {"agree": 2, "disagree": 0}, "on_each_pair's_order": {"agree": 1, "disagree": 0}, "mean_difference": -0.105, "mean_absolute_difference_as_percent_of_the_mean_size": 4.6, "mean_absolute_difference_in_changes_between_members_as_percent_of_their_mean_size": 1.4}, "rev-vdW-DF2 against r²SCAN+rVV10": {"on_each_member's_sign": {"agree": 2, "disagree": 0}, "on_each_pair's_order": {"agree": 1, "disagree": 0}, "mean_difference": 0.315, "mean_absolute_difference_as_percent_of_the_mean_size": 13.8, "mean_absolute_difference_in_changes_between_members_as_percent_of_their_mean_size": 26.8}, "RPBE against r²SCAN+rVV10": {"on_each_member's_sign": {"agree": 2, "disagree": 0}, "on_each_pair's_order": {"agree": 1, "disagree": 0}, "mean_difference": 1.2, "mean_absolute_difference_as_percent_of_the_mean_size": 52.7, "mean_absolute_difference_in_changes_between_members_as_percent_of_their_mean_size": 19.7}, "ωB97M-V on a cluster against r²SCAN+rVV10": {"on_each_member's_sign": {"agree": 2, "disagree": 0}, "on_each_pair's_order": {"agree": 1, "disagree": 0}, "mean_difference": -0.08, "mean_absolute_difference_as_percent_of_the_mean_size": 3.5, "mean_absolute_difference_in_changes_between_members_as_percent_of_their_mean_size": 2.8}}}]}